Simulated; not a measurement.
{"formula": "NaPrP2S6", "space_group": "P2_1/c", "property": "relaxed structure and formation energy", "method": {"name": "r²SCAN", "program": "our DFT code", "known_error": "On compounds of trivalent lanthanides with 4f in the core in our tests, it missed measured volumes by 1.5% and five formation enthalpies by 0.1 eV per atom on average. Its competing phases and elements may have used any of our builds. Put on one zero, their energies agreed within 0.13 meV per atom in nine of ten, but about one magnetic run in fifty ended in another state."}, "notes": ["The hull is built from a list of measured and predicted phases of these elements, in the same method. Most of those were relaxed by a learned potential and then loosely by DFT, which in a few left the potential's cell as it was.", "A label such as P1 counts that element's sites, in the structure's order.", "Pr is calculated as trivalent, with its 4f electrons held in the core, so their moment and levels are left out. Its PAW file is pslibrary's, regenerated with an added f projector that was set by agreement with VASP.", "Holding 4f in the core leaves false steps in formation energy from one lanthanide to the next. The energy above the hull mostly cancels these steps. A frozen 4f shell overstates the lanthanides' contraction. In our r²SCAN tests against measured cells, insulators' volumes were typically 2% too large with Pr or Nd and 1 to 2% too small with Dy to Tm, against 0.5% too large with Y, La or Lu.", "The gap in r²SCAN is usually too narrow, but the 4f levels that are left out, above all Pr's and Tb's, can really lie inside a wide gap, and make the real one narrower still."], "values": {"formation_energy_eV_per_atom": -1.109, "energy_above_hull_meV_per_atom": 0, "band_gap_eV": 3.19, "gap_is_direct": false, "least_direct_gap_eV": 3.24, "density_g_per_cm3": 3.04, "volume_Å3_per_atom": 22.86, "magnetic_order_without_4f_moments": "none", "dimensions_of_bonding": 3, "is_polar": false, "nearest_neighbours_Å": {"P–S": 2.0, "Pr–S": 2.95, "Na–S": 2.97}, "neighbours": {"Na": "8 S at 2.97 to 3.44 Å [1 more S at 4.08 Å]", "Pr": "9 S at 2.95 to 3.32 Å", "P1 and P2": "3 S at 2.00 to 2.04 Å and 1 P at 2.22 Å", "S1": "1 P at 2.00 Å, 2 Na at 2.97 and 3.01 Å and 1 Pr at 3.32 Å", "S2 and S3": "1 P at 2.01 Å, 1 Pr at 2.95 to 2.97 Å and 2 Na at 2.97 to 3.44 Å", "S4 and S5": "1 P at 2.03 to 2.04 Å, 2 Pr at 2.98 to 3.18 Å and 1 Na at 3.01 to 3.28 Å", "S6": "1 P at 2.04 Å and 2 Pr at 2.97 and 3.06 Å"}, "shortest_distances_of_other_pairs_Å": {"Pr–P": 3.58, "Na–P": 3.66}, "lowest_mixture_of_other_formulas": [{"formula": "PrPS4", "space_group": "I4_1/acd", "share_of_atoms": 0.6, "formation_energy_eV_per_atom": -1.261, "structure_is_from": "the Materials Project"}, {"formula": "Na4P2S6", "space_group": "C2/m", "share_of_atoms": 0.3, "formation_energy_eV_per_atom": -1.012, "structure_is_from": "the Materials Project"}, {"formula": "PS", "space_group": "P2_1/c", "share_of_atoms": 0.1, "formation_energy_eV_per_atom": -0.194, "structure_is_by_analogy": true}], "energy_above_that_mixture_meV_per_atom": -30}, "measured": ["Measured at 298 K: a = 11.606 Å, b = 7.399 Å, c = 11.153 Å and β = 111.55° (Schoop et al., Inorganic Chemistry, 2017; COD 4345436). The relaxed volume is 2.6% larger. In the measured cell, the relaxed fractional coordinates put every atom within 0.08 Å of its measured place.", "Measured: volume 22.27 Å³/atom (298 K, diffraction)."], "structure": {"cell": {"a": 11.769, "b": 7.469, "c": 11.222, "beta": 112.03}, "sites": [["Na", "4e", 0.1424, 0.1137, 0.3735], ["Pr", "4e", 0.3428, 0.6092, 0.5875], ["P", "4e", 0.1925, 0.6147, 0.2446], ["P", "4e", 0.3233, 0.1011, 0.7467], ["S", "4e", 0.0912, 0.5084, 0.3354], ["S", "4e", 0.1158, 0.6929, 0.0603], ["S", "4e", 0.2155, 0.211, 0.1294], ["S", "4e", 0.3033, 0.6854, 0.848], ["S", "4e", 0.4059, 0.1868, 0.9313], ["S", "4e", 0.4468, 0.5192, 0.1844]], "relaxed_in": "r²SCAN", "before_relaxation": {"source": "a measured one from the Crystallography Open Database", "space_group": "P2_1/c", "cell": {"a": 11.606, "b": 7.399, "c": 11.153, "beta": 111.55}, "sites": [["Na", "4e", 0.1407, 0.1104, 0.3788], ["Pr", "4e", 0.3431, 0.6089, 0.5896], ["P", "4e", 0.1926, 0.6146, 0.2489], ["P", "4e", 0.3224, 0.1023, 0.7483], ["S", "4e", 0.0903, 0.5092, 0.341], ["S", "4e", 0.1147, 0.6956, 0.0648], ["S", "4e", 0.2132, 0.2083, 0.1322], ["S", "4e", 0.3063, 0.6858, 0.8517], ["S", "4e", 0.4065, 0.1879, 0.933], ["S", "4e", 0.4466, 0.5183, 0.1836]]}}, "notes_on_the_results": {"notes": ["DFT reaches this structure both by itself and after a learned potential has taken the relaxation's first steps. No distortion of lower symmetry was looked for, except any that an order of spins or orbitals brings, so the crystal may be unstable against one.", "Through its 8 S, Na shares a face with 1 Pr, edges with 1 Na, 2 Pr and 2 P, and corners with 4 Na, 3 Pr and 4 P. Through its 9 S, Pr shares a face with 1 Na, edges with 2 Na, 1 Pr and 3 P, and corners with 3 Na, 4 Pr and 3 P. Through its 3 S, P1 shares edges with 1 Na and 2 Pr, and corners with 3 Na. Through its 3 S, P2 shares edges with 1 Na and 1 Pr, and corners with 1 Na and 3 Pr.", "The formation energy is relative to bcc Na, double hcp Pr, black P (measured enthalpies usually start from red P or else from white P, which lies higher) and orthorhombic S₈.", "The PS in the mixture lies 30 meV per atom below a measured form, which is in space group C2/c (COD 2106562).", "Another structure of this formula, one built by analogy with a form of NaErP₂S₆, in space group P-1, lies 6 meV per atom above the crystal.", "The relaxed crystal is itself among the listed phases, and the Materials Project or the COD lists a sample in its space group.", "No moments survive from a start with parallel spins.", "The band gap is indirect, from a point near k = (0.3, 0.3, −0.36) to Γ. The least direct gap lies at Γ. Here k is in the reciprocal axes of the conventional cell."]}, "run_times": {"relaxation_and_ground_state": ["The learned potential PET-OMat, first guess at the structure, which DFT may not use (40 atoms): 92 s on 4 vCPUs (AMD EPYC).", "Our DFT code, r²SCAN single point, 3 runs (40 atoms): from 41 s (12 k-points, spin-polarised) to 49 s (48 k-points) on 4 vCPUs, summing to 2.2 min.", "Our DFT code, r²SCAN relaxation, 2 runs (40 atoms, 12 k-points): 44 s (7 steps) and 67 s (6 steps) on 4 vCPUs.", "Our DFT code, r²SCAN single point with band energies, 3 runs (40 atoms, 12 k-points): from 37 s (bands at 15 k-points) to 77 s (bands at 50 k-points) on 4 vCPUs, summing to 2.9 min.", "Together these used 34 vCPU-minutes."]}}